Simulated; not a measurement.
{"subject": "Segregation of P to the coincidence interface of Rh(111) with N-terminated wurtzite AlN(000-1)", "series": ["Guests at the coincidence interface of Rh(111) with N-terminated wurtzite AlN(000-1), in which the guest changes", "P at the interfaces of Rh (fcc), in which the other material or the faces that meet changes"], "method": "Plane-wave PAW r²SCAN, at a cutoff of 510 eV, with no spin–orbit coupling, zero-point energy or entropy. The periodic cell has 156 sites and one guest for every 0.75 nm² of the interface, 9.3 Å from its images. Its size is fixed, and its second interface, whose atoms are held, is 15.3 Å away across the Rh. The learned potential PET-MAD proposed forms at the interface from 50 starts. r²SCAN relaxed 6 of those forms, mostly the likeliest to be lowest. The perfect crystal, in a cell of 108 sites, was searched likewise. The starts had the guest both on sites and in holes, and an atom that it replaces goes to the perfect crystal. A guest beside a vacancy wasn't tried, and a large one may lie lower there. Nor was it tried on the sites of the AlN or inside that, where it may lie lower. Relaxations ran to 0.015 eV/Å, looser than the program's default, on 6 k-points with a Gaussian smearing of 0.25 eV. Each energy is a single point on 30 k-points, at a smearing of 0.15 eV, with a search for lower electronic states, extrapolated to no smearing. In those the program solves a few k-points and interpolates to the rest, which isn't its default, and the search's trials take a coarser mesh. The other cells' meshes are about as dense. The other methods are such single points on r²SCAN's lowest structures, scaled to their own volume of Rh: PBEsol (480 eV, lengths × 0.9943) and RPBE (480 eV, lengths × 1.0142). Neighbours are an element's atoms up to 1.25 times as far as its nearest. A segregation energy is a form's energy less that of the guest's lowest form in the perfect crystal, so a negative one means that the interface binds it. Whether the guest would dissolve or precipitate isn't tested.", "known_errors": "In our tests on 6 cases at interfaces, twice the area moved the lowest segregation energy by 0.04 eV on average (8% of the mean size, and at most 0.11 eV), and the change in the work of separation by 0.07 eV on average (8% of the mean size, and at most 0.18 eV). Harder searches on other potentials found a form over 0.05 eV lower, in the bulk or at the interface, in none of 20 random cases, and on the faces in 4 of 20. None of those tests had a compound wire or SiO2. ", "lab_check": "Too few measurements could be compared to pass or fail our segregation energies at interfaces. Against the only one, a loosely measured enthalpy at Al's interface with Al₂O₃, r²SCAN bound the guest too weakly, by 57% of the measured size.", "clean_interface": {"method": "r²SCAN", "surface_cells_of_wire_and_partner": [4, 3], "angle_between_their_shortest_lattice_vectors_deg": 30.0, "wire_strain_percent": 0, "partner_principal_strains_percent": [-0.1, -0.1], "wire_thickness_A": 15.3, "partner_thickness_A": 10.3, "wire_atoms_in_a_full_layer": 12, "wire_atoms_added_at_the_interface": 0, "wires_outer_layers": [{"atoms": 12, "spacing_from_the_partners_first_layer_A": 2.05}], "pairs_across_the_interface": {"Rh-Al": {"shortest_A": 2.76, "within_3.16_A": {"pairs_per_nm2": 12.0, "mean_A": 2.76}}, "Rh-N": {"shortest_A": 2.16, "within_2.56_A": {"pairs_per_nm2": 12.0, "mean_A": 2.16}}}, "work_of_separation_J_m2": 3.17, "work_of_parting_one_layer_within_the_wire_J_m2": 4.23, "found_by": "learned potentials' searches over translations and the number of the wire's atoms, with the lowest forms relaxed in r²SCAN. The orientation and termination were chosen, and the interface was kept sharp."}, "in_the_perfect_crystal": [{"form": "in place of Rh", "r²SCAN": {"site_without_the_guest": {"neighbours": "12 Rh at a mean 2.69 Å", "Voronoi_volume_A3": 13.7}, "guest_to_neighbours_A": {"Rh": [2.51, 2.52, 2.52, 2.54, 2.65, 2.65, 2.69, 2.69, 2.81, 2.82, 2.83, 2.85]}, "guest_Voronoi_volume_A3": 13.4, "largest_move_of_the_host_A": 0.03, "guest_Bader_charge_e": -0.08}}, {"form": "interstitial", "r²SCAN": {"nearest_site_of_the_clean_cell_A": 1.9, "guest_to_neighbours_A": {"Rh": [2.15, 2.15, 2.15, 2.15, 2.15, 2.15]}, "guest_Voronoi_volume_A3": 9.9, "largest_move_of_the_host_A": 0.25, "guest_Bader_charge_e": 0.57, "above_the_lowest_eV": 1.03}}], "at_the_interface": [{"form": "in place of Rh, 1.1 Å from the plane (the roomiest site)", "such_places_per_nm2": 4.0, "r²SCAN": {"site_without_the_guest": {"neighbours": "9 Rh at a mean 2.66 Å, 3 N at a mean 2.79 Å and 3 Al at a mean 3.21 Å", "Voronoi_volume_A3": 13.8}, "guest_off_that_site_A": 0.38, "guest_to_neighbours_A": {"Rh": [2.31, 2.31, 2.31, 2.37, 2.38, 2.38], "N": [3.16, 3.16, 3.16]}, "guest_Voronoi_volume_A3": 12.7, "largest_move_of_the_host_A": 0.33, "guest_Bader_charge_e": 0.19, "segregation_energy_eV": -1.67}}, {"form": "in place of Rh, 1.5 Å from the plane (the tightest site)", "such_places_per_nm2": 11.99, "r²SCAN": {"site_without_the_guest": {"neighbours": "1 N at a mean 2.16 Å, 9 Rh at a mean 2.69 Å and 3 Al at a mean 3.21 Å", "Voronoi_volume_A3": 13.4}, "guest_off_that_site_A": 0.64, "guest_to_neighbours_A": {"Rh": [2.26, 2.31, 2.35, 2.36, 2.4, 2.44, 2.77], "N": [2.97, 3.28, 3.29], "Al": [3.09]}, "guest_Voronoi_volume_A3": 12.4, "largest_move_of_the_host_A": 0.86, "guest_Bader_charge_e": 0.14, "segregation_energy_eV": -1.05}}, {"form": "in place of Rh, 3.2 Å from the plane", "such_places_per_nm2": 4.0, "r²SCAN": {"site_without_the_guest": {"neighbours": "12 Rh at a mean 2.69 Å", "Voronoi_volume_A3": 13.7}, "guest_off_that_site_A": 0.51, "guest_to_neighbours_A": {"Rh": [2.35, 2.35, 2.35, 2.54, 2.54, 2.54, 2.8, 2.8, 2.8]}, "guest_Voronoi_volume_A3": 13.2, "largest_move_of_the_host_A": 0.17, "guest_Bader_charge_e": 0.06, "segregation_energy_eV": -0.51}}, {"form": "in place of Rh, 3.2 Å from the plane", "such_places_per_nm2": 11.99, "r²SCAN": {"site_without_the_guest": {"neighbours": "12 Rh at a mean 2.68 Å", "Voronoi_volume_A3": 13.6}, "guest_off_that_site_A": 0.45, "guest_to_neighbours_A": {"Rh": [2.39, 2.39, 2.4, 2.45, 2.46, 2.55, 2.85, 2.86, 2.89, 2.97, 2.97]}, "guest_Voronoi_volume_A3": 13.2, "largest_move_of_the_host_A": 0.11, "guest_Bader_charge_e": 0.03, "segregation_energy_eV": -0.36}}, {"form": "interstitial, 2.0 Å from the plane", "such_places_per_nm2": 4.0, "r²SCAN": {"nearest_site_of_the_clean_cell_A": 1.84, "guest_to_neighbours_A": {"Rh": [2.15, 2.16, 2.16, 2.19, 2.19, 2.19]}, "guest_Voronoi_volume_A3": 10.2, "largest_move_of_the_host_A": 0.32, "guest_Bader_charge_e": 0.51, "segregation_energy_eV": 0.21}}], "lowest_form": {"segregation_energy_eV": {"r²SCAN": -1.67, "PBEsol": -1.39, "RPBE": -1.64}, "agreement": "The methods agree on the sign. In r²SCAN, PBEsol and RPBE the interface binds the guest. They span 0.28 eV, or 17% of the largest."}, "cohesion": {"method": "The cell is parted between its two materials by 13 Å of vacuum, with a dipole correction, and relaxed. The change in the work of separation is the guest's energy on the faces less that in its lowest form at the interface (Rice and Wang's measure), so a positive one strengthens it and a negative one embrittles it. This is ideal brittle parting, with no plasticity, and it matters only as far as the guest gathers there. r²SCAN relaxed 3 of the potential's forms on the faces. The two materials stay joined at the cell's second interface.", "lab_check": "This sort missed its lab check, of the sign of a guest's effect on adhesion. With the guest in the lowest form that counted on either face, r²SCAN (in some cases r²SCAN+rVV10) had the right sign in 12 of 13 cases where it lowers a measured adhesion, and in 6 of 11 where it raises one (3 of 11 before we found values on oxides' faces unsound, and stopped counting them). With the guest kept on the wire's face those were 9 of 13 and 9 of 11. Most of the measurements are loose, and a bare face can be far more reactive than a real one.", "doubts": ["Some of these results are doubtful; see the notes after them."], "with_the_guest_on_the_face_of_the_wire": {"form": "added, 1.6 Å beyond the outermost plane of the face of Rh", "r²SCAN": {"guest_to_neighbours_A": {"Rh": [2.23, 2.23, 2.23]}, "largest_move_of_the_host_A": 0.12, "guest_Bader_charge_e": 0.15, "change_in_work_function_eV": 0.07, "segregation_energy_eV": -1.88}, "change_in_work_of_separation_eV_per_guest": {"r²SCAN": -0.22, "PBEsol": -0.33, "RPBE": -0.16}, "at_this_coverage": {"r²SCAN": {"J_m2": -0.05, "percent_of_the_clean_work": -1.5}}, "agreement": "The methods agree on the sign. In r²SCAN, PBEsol and RPBE it lowers the work of this parting, which isn't the easiest. They span 0.17 eV, or 52% of the largest."}, "with_the_guest_on_the_face_of_the_other_material": {"form": "added, 1.1 Å beyond the outermost plane of the face of AlN", "r²SCAN": {"guest_to_neighbours_A": {"N": [1.81, 1.85, 1.85]}, "largest_move_of_the_host_A": 0.38, "guest_Bader_charge_e": 1.83, "change_in_work_function_eV": 0.37, "segregation_energy_eV": -2.55}, "change_in_work_of_separation_eV_per_guest": {"r²SCAN": -0.88, "PBEsol": -2.11, "RPBE": -1.17}, "at_this_coverage": {"r²SCAN": {"J_m2": -0.19, "percent_of_the_clean_work": -5.9}}, "agreement": "The methods agree on the sign. In r²SCAN, PBEsol and RPBE it lowers the work of separation of the interface. They span 1.23 eV, or 58% of the largest."}, "notes_on_the_results": {"doubts": ["In r²SCAN, PBEsol and RPBE, on the faces, the cell without the guest is magnetic, and the guest can change its moments."]}}, "structure": {"about": "The lowest form at the interface, relaxed in r²SCAN, in Å, from the guest outwards. The interface is normal to z.", "cell": [[8.062, 4.655, 0.0], [-8.062, 4.655, 0.0], [0.0, 0.0, 25.619]], "atoms": "P 0.00 0.00 0.00; Rh 2.25 -0.04 0.53; Rh -1.16 -1.93 0.53; Rh -1.09 1.96 0.53; Rh -1.38 0.76 -1.78; Rh 0.03 -1.58 -1.78; Rh 1.35 0.82 -1.78; Rh -2.88 0.02 0.50; Rh 1.45 2.49 0.50; Rh 1.43 -2.50 0.50; N -0.91 -1.57 2.59; N -0.90 1.57 2.59; N 1.81 0.00 2.59; Rh -2.68 -1.56 -1.69; Rh -0.01 3.10 -1.69; Rh 2.69 -1.54 -1.69; Al -1.78 0.01 3.09; Al 0.89 -1.54 3.09; Al 0.90 1.54 3.09; Rh -1.35 -0.78 -3.94; Rh 0.00 1.56 -3.94; Rh 1.35 -0.78 -3.94; N -3.55 0.00 2.52; N 1.78 -3.08 2.52; N 1.78 3.08 2.52; Rh -2.65 3.09 -1.72; Rh -1.35 -3.84 -1.72; Rh 4.00 0.75 -1.72; Rh -4.05 0.83 -1.73; Rh 4.10 -2.18 0.47; Rh 4.13 2.19 0.47; Al -1.79 -3.11 3.06; Al -1.80 3.11 3.05; Al 3.59 0.00 3.05; Rh -2.71 1.56 -3.94; Rh 0.01 -3.13 -3.94; Rh 2.71 1.57 -3.94; N -1.79 0.00 4.99; N 0.90 -1.55 4.99; N 0.90 1.55 4.99; N 4.47 -1.56 2.49; N 4.48 1.56 2.49; Rh -5.37 0.00 0.35; Rh 5.38 0.00 0.36; Al -4.48 -1.55 3.05; Al -4.48 1.55 3.05; Rh -2.68 -3.10 -3.91; Rh -1.34 3.87 -3.91; Rh 4.03 -0.77 -3.91; Rh -4.02 -0.77 -3.92; Rh 2.68 -3.10 -3.92; Rh 1.35 3.87 -3.92; Rh -5.32 -1.56 -1.73; Al -0.90 -1.56 5.55; Al -0.90 1.56 5.55; Al 1.80 0.00 5.55; Rh 0.00 0.00 -6.12; N -1.79 -3.11 4.96; N -1.80 3.12 4.96; N 3.60 0.00 4.96; Al -3.58 0.00 5.55; Al 1.79 -3.10 5.55; Al 1.80 3.10 5.55; Rh -2.68 0.00 -6.12; Rh 1.34 2.33 -6.12; Rh 1.35 -2.32 -6.12; Rh -1.35 -2.33 -6.12; Rh -1.34 2.33 -6.12; Rh 2.69 0.00 -6.12; N -4.48 -1.55 4.96; N -4.48 1.55 4.96; Rh -6.75 0.73 -1.73; Al 4.48 -1.55 5.55; Al 4.48 1.55 5.55; N 7.18 0.00 2.49; N -0.89 -1.55 7.45; N -0.89 1.55 7.45; N 1.80 0.00 7.45; Rh -4.03 -2.33 -6.11; Rh 0.00 4.65 -6.11; Rh 4.03 -2.33 -6.11; Al -7.16 0.00 3.05; Rh 7.90 -0.02 0.47; Rh 5.38 0.00 -6.11; Rh -5.37 0.00 -6.12; Al -1.79 0.00 8.03; Al 0.90 -1.55 8.03; Al 0.90 1.56 8.03; N -3.58 0.00 7.45; N 1.80 -3.10 7.45; N 1.80 3.11 7.45; Rh -1.34 0.77 -8.31; Rh 0.01 -1.55 -8.31; Rh 1.34 0.78 -8.31; N -7.16 0.00 4.96; Al -1.79 -3.10 8.03; Al -1.79 3.10 8.03; Al 3.58 0.00 8.03; N 4.48 -1.55 7.45; N 4.48 1.55 7.45; Rh -2.69 -1.55 -8.31; Rh 0.00 3.11 -8.31; Rh 2.69 -1.55 -8.31; Al 7.17 0.00 5.55; Rh -1.34 -3.87 -8.31; Rh -2.68 3.10 -8.31; Rh 4.03 0.77 -8.31; Rh -4.03 0.78 -8.31; Al -4.47 -1.55 8.03; Al -4.47 1.55 8.03; Rh -5.36 -1.55 -8.31; N -1.80 0.00 9.93; N 0.90 -1.56 9.93; N 0.90 1.56 9.93; N 7.17 0.00 7.45; N -1.78 -3.10 9.93; N -1.78 3.10 9.93; N 3.58 0.00 9.93; Rh -1.33 -0.79 -10.49; Rh 1.35 -0.76 -10.49; Rh -0.02 1.55 -10.49; Al -0.88 -1.53 10.56; Al -0.88 1.53 10.56; Al 1.77 0.00 10.56; Rh -6.72 0.77 -8.31; Al -7.16 0.00 8.03; Rh -2.68 1.55 -10.48; Rh 0.00 -3.10 -10.48; Rh 2.69 1.55 -10.48; N -4.47 -1.56 9.93; N -4.47 1.56 9.93; Al -3.60 0.00 10.56; Al 1.81 -3.12 10.56; Al 1.81 3.12 10.56; Rh -4.02 -0.76 -10.49; Rh 2.67 -3.10 -10.49; Rh 1.36 3.86 -10.49; Rh 4.05 -0.79 -10.49; Al 4.49 -1.53 10.56; Al 4.49 1.54 10.56; Rh 5.36 1.55 -10.49; N -7.17 0.00 9.93; Rh 6.73 -0.76 -10.49; Rh 0.00 0.00 -12.71; Al 7.15 0.00 10.56; Rh -2.68 0.00 -12.66; Rh 1.34 -2.32 -12.66; Rh 1.35 2.32 -12.66; Rh -1.34 -2.33 -12.66; Rh -1.34 2.33 -12.66; Rh 2.70 0.00 -12.66; Rh -4.03 2.32 -12.66; Rh -4.03 -2.32 -12.66; Rh -5.37 0.00 -12.71; Rh 5.38 0.00 -12.71; Rh -8.05 0.00 -12.66"}, "run_times": ["relaxations with the learned potential PET-MAD, which propose the guest's sites, 3 runs (108 to 156 atoms): 115 to 514 s each on 16 vCPUs (AMD EPYC, Intel Xeon).", "r²SCAN relaxation, 13 runs (108 to 157 atoms): 135 to 1,337 s each on 8 vCPUs (AMD EPYC, Intel Xeon).", "r²SCAN single point, with a search for lower electronic states, in the DFT code, 2 runs (108 to 156 atoms): 35 to 165 s each on one H200.", "r²SCAN single point, with a search for lower electronic states, in the DFT code, 8 runs (108 to 157 atoms): 464 to 1,726 s each on 16 vCPUs (AMD EPYC, Intel Xeon).", "PBEsol stresses of the perfect crystal, for its lattice, in the DFT code (1 atoms): 6 s on 16 vCPUs (AMD EPYC).", "PBEsol single point, with a search for lower electronic states, in the DFT code, 2 runs (108 to 156 atoms): 154 to 1,309 s each on 16 vCPUs (AMD EPYC, Intel Xeon).", "PBEsol single point, with a search for lower electronic states, in the DFT code, 4 runs (108 to 157 atoms): 25 to 98 s each on one H100.", "RPBE stresses of the perfect crystal, for its lattice, in the DFT code (1 atoms): 5 s on 16 vCPUs (AMD EPYC).", "RPBE single point, with a search for lower electronic states, in the DFT code, 2 runs (108 to 156 atoms): 328 to 616 s each on 16 vCPUs (AMD EPYC, Intel Xeon).", "RPBE single point, with a search for lower electronic states, in the DFT code, 3 runs (108 to 156 atoms): 24 to 33 s each on one H200.", "PBEsol single point, with a search for lower electronic states, in the DFT code, 2 runs (156 atoms): 25 to 29 s each on one H200.", "r²SCAN relaxation (156 atoms): 34 s on one H200.", "r²SCAN relaxation, 2 runs (156 to 157 atoms): 1,269 to 7,161 s each on 16 vCPUs (AMD EPYC).", "r²SCAN relaxation, in which at least one calculation stopped for want of memory: 1,949 s on 16 vCPUs (Intel Xeon).", "r²SCAN relaxation, 2 runs (156 to 157 atoms): 53 to 65 s each on one H100.", "r²SCAN single point, with a search for lower electronic states, in the DFT code, 3 runs (156 to 157 atoms): 71 to 95 s each on one H100.", "RPBE single point, with a search for lower electronic states, in the DFT code, 3 runs (156 to 157 atoms): 39 to 114 s each on one H100."]}